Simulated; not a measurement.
{"formula": "CaTi2O2(PO4)2", "space_group": "Fdd2", "property": "Raman spectrum", "method": {"name": "harmonic modes at Γ, from force constants, Born charges and Raman tensors by perturbation theory in r²SCAN, with Placzek's formula for a powder's areas at 532 nm and 300 K, off resonance", "program": "The DFT code, with our own scripts for the modes, their symmetries and their areas", "known_error": "In our tests on 40 insulators, half of 110 measured Raman lines were met within 1.4%, and nine in ten within 7%; the line of largest area was the one that is measured strongest in 8 of 10 crystals (whose spectra we took from memory), and no efficiency was set against a measured one."}, "notes": ["Strongest means of largest area. Widths aren't calculated, and a narrow line may stand taller.", "Only a few kinds of bond are examined in naming a mode's motion, so it may also stretch others.", "Polar modes are given at their transverse frequencies, with only the Raman area that is scattered within about 15 cm⁻¹ of those. Their longitudinal and oblique waves scatter at other frequencies, and are left out of the lines, the total and the shares.", "Stability away from Γ wasn't calculated.", "The remaining notes are on the crystal's structure and ground state.", "In a wide-gap oxide of Ti, V, Nb, Ta, Mo or W, the gap in r²SCAN is typically 0 to 15% below the measured edge of absorption, by our tests."], "structure": {"cell": {"a": 11.732, "b": 16.102, "c": 7.223}, "sites": [["Ca", "8a", 0, 0, 0], ["Ti", "16b", 0.1152, 0.1201, 0.6108], ["P", "16b", 0.0002, 0.2081, 0.9953], ["O", "16b", 0.0001, 0.4171, 0.9955], ["O", "16b", 0.0117, 0.15, 0.828], ["O", "16b", 0.0141, 0.3482, 0.6659], ["O", "16b", 0.1045, 0.2347, 0.4766], ["O", "16b", 0.1071, 0.2631, 0.0139]], "relaxed_in": "r²SCAN", "starting_structure": "a calculated one from the Materials Project"}, "values": {"lines_allowed_by_symmetry": 87, "strongest_line_cm-1": 662, "strongest_line_percent_of_area": 27, "strongest_line_efficiency_1e-9_per_cm_per_sr": 1600, "total_efficiency_1e-9_per_cm_per_sr": 6100, "lines": [{"frequency_cm-1": 59, "symmetry": "B2", "area_percent_of_strongest": "<1", "kinetic_energy_and_motion": "Ca 81%"}, {"frequency_cm-1": 79, "symmetry": "A2", "area_percent_of_strongest": "<1", "kinetic_energy_and_motion": "O 57%, Ca 23%, P 21%"}, {"frequency_cm-1": 83, "symmetry": "B1", "area_percent_of_strongest": "<1", "kinetic_energy_and_motion": "O 76%, Ti 18%"}, {"frequency_cm-1": 99, "symmetry": "B1", "area_percent_of_strongest": "<1", "kinetic_energy_and_motion": "Ca 97%"}, {"frequency_cm-1": 101, "symmetry": "A1", "area_percent_of_strongest": 8, "kinetic_energy_and_motion": "Ti 54%, O 43%"}, {"frequency_cm-1": 105, "symmetry": "B2", "area_percent_of_strongest": 2, "kinetic_energy_and_motion": "O 60%, Ca 31%"}, {"frequency_cm-1": 109, "symmetry": "A1", "area_percent_of_strongest": 8, "kinetic_energy_and_motion": "O 50%, Ca 39%"}, {"frequency_cm-1": 137, "symmetry": "B1", "area_percent_of_strongest": "<1", "kinetic_energy_and_motion": "O 40%, Ca 27%, Ti 18%"}, {"frequency_cm-1": 165, "symmetry": "B2", "area_percent_of_strongest": 2, "kinetic_energy_and_motion": "O 71%, Ca 17%"}, {"frequency_cm-1": 171, "symmetry": "A2", "area_percent_of_strongest": "<1", "kinetic_energy_and_motion": "O 53%, Ti 46%"}, {"frequency_cm-1": 176, "symmetry": "B1", "area_percent_of_strongest": 15, "kinetic_energy_and_motion": "Ti 71%, O 17%"}, {"frequency_cm-1": 188, "symmetry": "A1", "area_percent_of_strongest": 4, "kinetic_energy_and_motion": "Ti 66%, O 21%"}, {"frequency_cm-1": 193, "symmetry": "A2", "area_percent_of_strongest": "<1", "kinetic_energy_and_motion": "O 50%, Ti 20%, Ca 16%"}, {"frequency_cm-1": 194, "symmetry": "B2", "area_percent_of_strongest": 2, "kinetic_energy_and_motion": "O 60%, Ti 34%"}, {"frequency_cm-1": 199, "symmetry": "B2", "area_percent_of_strongest": 1, "kinetic_energy_and_motion": "O 71%, Ca 18%"}, {"frequency_cm-1": 199, "symmetry": "A2", "area_percent_of_strongest": "<1", "kinetic_energy_and_motion": "Ca 46%, O 43%"}, {"frequency_cm-1": 201, "symmetry": "B1", "area_percent_of_strongest": 6, "kinetic_energy_and_motion": "O 63%, Ti 23%"}, {"frequency_cm-1": 203, "symmetry": "A1", "area_percent_of_strongest": 2, "kinetic_energy_and_motion": "O 72%, P 23%"}, {"frequency_cm-1": 210, "symmetry": "A1", "area_percent_of_strongest": 2, "kinetic_energy_and_motion": "O 74%"}, {"frequency_cm-1": 225, "symmetry": "B1", "area_percent_of_strongest": "<1", "kinetic_energy_and_motion": "Ti 49%, O 39%"}, {"frequency_cm-1": 227, "symmetry": "A2", "area_percent_of_strongest": "<1", "kinetic_energy_and_motion": "O 71%, P 17%"}, {"frequency_cm-1": 236, "symmetry": "A2", "area_percent_of_strongest": "<1", "kinetic_energy_and_motion": "O 92%"}, {"frequency_cm-1": 238, "symmetry": "B1", "area_percent_of_strongest": 3, "kinetic_energy_and_motion": "O 73%"}, {"frequency_cm-1": 247, "symmetry": "A1", "area_percent_of_strongest": 9, "kinetic_energy_and_motion": "O 61%, Ti 33%"}, {"frequency_cm-1": 247, "symmetry": "A2", "area_percent_of_strongest": 1, "kinetic_energy_and_motion": "O 57%, Ti 41%"}, {"frequency_cm-1": 248, "symmetry": "B2", "area_percent_of_strongest": 1, "kinetic_energy_and_motion": "O 63%, P 20%, Ca 16%"}, {"frequency_cm-1": 251, "symmetry": "A1", "area_percent_of_strongest": 6, "kinetic_energy_and_motion": "O 86%"}, {"frequency_cm-1": 257, "symmetry": "B1", "area_percent_of_strongest": 7, "kinetic_energy_and_motion": "O 49%, Ti 23%, Ca 22%"}, {"frequency_cm-1": 261, "symmetry": "B2", "area_percent_of_strongest": 5, "kinetic_energy_and_motion": "O 48%, Ti 47%"}, {"frequency_cm-1": 270, "symmetry": "A1", "area_percent_of_strongest": 8, "kinetic_energy_and_motion": "O 46%, Ca 28%, Ti 20%"}, {"frequency_cm-1": 270, "symmetry": "B2", "area_percent_of_strongest": 5, "kinetic_energy_and_motion": "O 70%, Ti 20%"}, {"frequency_cm-1": 273, "symmetry": "A2", "area_percent_of_strongest": "<1", "kinetic_energy_and_motion": "O 61%, Ti 28%"}, {"frequency_cm-1": 273, "symmetry": "A1", "area_percent_of_strongest": 13, "kinetic_energy_and_motion": "O 58%, Ti 32%"}, {"frequency_cm-1": 285, "symmetry": "B1", "area_percent_of_strongest": 3, "kinetic_energy_and_motion": "O 77%"}, {"frequency_cm-1": 294, "symmetry": "B1", "area_percent_of_strongest": 4, "kinetic_energy_and_motion": "O 77%"}, {"frequency_cm-1": 306, "symmetry": "A2", "area_percent_of_strongest": "<1", "kinetic_energy_and_motion": "O 89%"}, {"frequency_cm-1": 308, "symmetry": "B2", "area_percent_of_strongest": "<1", "kinetic_energy_and_motion": "O 77%"}, {"frequency_cm-1": 312, "symmetry": "B2", "area_percent_of_strongest": "<1", "kinetic_energy_and_motion": "Ti 68%, O 28%"}, {"frequency_cm-1": 312, "symmetry": "B1", "area_percent_of_strongest": 3, "kinetic_energy_and_motion": "O 77%, Ti 15%"}, {"frequency_cm-1": 321, "symmetry": "A2", "area_percent_of_strongest": "<1", "kinetic_energy_and_motion": "O 83%"}, {"frequency_cm-1": 332, "symmetry": "A2", "area_percent_of_strongest": "<1", "kinetic_energy_and_motion": "Ti 70%, O 30%"}, {"frequency_cm-1": 334, "symmetry": "A1", "area_percent_of_strongest": 2, "kinetic_energy_and_motion": "O 82%, Ti 17%"}, {"frequency_cm-1": 340, "symmetry": "B1", "area_percent_of_strongest": 17, "kinetic_energy_and_motion": "O 95%"}, {"frequency_cm-1": 352, "symmetry": "B2", "area_percent_of_strongest": 1, "kinetic_energy_and_motion": "O 91%"}, {"frequency_cm-1": 356, "symmetry": "A1", "area_percent_of_strongest": 36, "kinetic_energy_and_motion": "O 96%"}, {"frequency_cm-1": 401, "symmetry": "B2", "area_percent_of_strongest": "<1", "kinetic_energy_and_motion": "O 94%"}, {"frequency_cm-1": 407, "symmetry": "B1", "area_percent_of_strongest": "<1", "kinetic_energy_and_motion": "O 98%"}, {"frequency_cm-1": 438, "symmetry": "A2", "area_percent_of_strongest": "<1", "kinetic_energy_and_motion": "O 94%"}, {"frequency_cm-1": 448, "symmetry": "A1", "area_percent_of_strongest": 12, "kinetic_energy_and_motion": "O 96%"}, {"frequency_cm-1": 466, "symmetry": "A1", "area_percent_of_strongest": 3, "kinetic_energy_and_motion": "O 96%"}, {"frequency_cm-1": 475, "symmetry": "B2", "area_percent_of_strongest": 1, "kinetic_energy_and_motion": "O 93%"}, {"frequency_cm-1": 484, "symmetry": "A2", "area_percent_of_strongest": "<1", "kinetic_energy_and_motion": "O 93%"}, {"frequency_cm-1": 488, "symmetry": "B1", "area_percent_of_strongest": 2, "kinetic_energy_and_motion": "O 93%"}, {"frequency_cm-1": 517, "symmetry": "B2", "area_percent_of_strongest": "<1", "kinetic_energy_and_motion": "O 48%, Ti 45%"}, {"frequency_cm-1": 522, "symmetry": "A2", "area_percent_of_strongest": "<1", "kinetic_energy_and_motion": "O 66%, P 30%"}, {"frequency_cm-1": 534, "symmetry": "A1", "area_percent_of_strongest": "<1", "kinetic_energy_and_motion": "O 62%, P 32%"}, {"frequency_cm-1": 538, "symmetry": "A2", "area_percent_of_strongest": 2, "kinetic_energy_and_motion": "O 62%, Ti 32%"}, {"frequency_cm-1": 557, "symmetry": "B2", "area_percent_of_strongest": "<1", "kinetic_energy_and_motion": "O 73%, P 24%"}, {"frequency_cm-1": 559, "symmetry": "B1", "area_percent_of_strongest": 2, "kinetic_energy_and_motion": "O 69%, P 24%"}, {"frequency_cm-1": 582, "symmetry": "A1", "area_percent_of_strongest": "<1", "kinetic_energy_and_motion": "O 74%, P 23%"}, {"frequency_cm-1": 597, "symmetry": "B2", "area_percent_of_strongest": 2, "kinetic_energy_and_motion": "O 68%, P 25%"}, {"frequency_cm-1": 599, "symmetry": "A2", "area_percent_of_strongest": "<1", "kinetic_energy_and_motion": "O 71%, P 25%"}, {"frequency_cm-1": 606, "symmetry": "B1", "area_percent_of_strongest": 2, "kinetic_energy_and_motion": "O 78%, P 21%"}, {"frequency_cm-1": 612, "symmetry": "A2", "area_percent_of_strongest": "<1", "kinetic_energy_and_motion": "O 70%, P 23%"}, {"frequency_cm-1": 613, "symmetry": "A1", "area_percent_of_strongest": "<1", "kinetic_energy_and_motion": "O 76%, P 23%"}, {"frequency_cm-1": 618, "symmetry": "B2", "area_percent_of_strongest": "<1", "kinetic_energy_and_motion": "O 79%, P 20%"}, {"frequency_cm-1": 620, "symmetry": "B1", "area_percent_of_strongest": 3, "kinetic_energy_and_motion": "O 75%, P 20%"}, {"frequency_cm-1": 650, "symmetry": "B1", "area_percent_of_strongest": 48, "kinetic_energy_and_motion": "O 84%"}, {"frequency_cm-1": 662, "symmetry": "A1", "area_percent_of_strongest": 100, "kinetic_energy_and_motion": "O 85%"}, {"frequency_cm-1": 919, "symmetry": "B2", "area_percent_of_strongest": "<1", "kinetic_energy_and_motion": "O 76%, Ti 17%"}, {"frequency_cm-1": 927, "symmetry": "A2", "area_percent_of_strongest": "<1", "kinetic_energy_and_motion": "O 74%, Ti 19%"}, {"frequency_cm-1": 976, "symmetry": "A1", "area_percent_of_strongest": "<1", "kinetic_energy_and_motion": "O 61%, P 39%; stretches P–O"}, {"frequency_cm-1": 978, "symmetry": "A2", "area_percent_of_strongest": "<1", "kinetic_energy_and_motion": "O 97%; stretches P–O"}, {"frequency_cm-1": 978, "symmetry": "B2", "area_percent_of_strongest": "<1", "kinetic_energy_and_motion": "O 92%; stretches P–O"}, {"frequency_cm-1": 980, "symmetry": "B1", "area_percent_of_strongest": "<1", "kinetic_energy_and_motion": "O 99%; stretches P–O"}, {"frequency_cm-1": 990, "symmetry": "A1", "area_percent_of_strongest": "<1", "kinetic_energy_and_motion": "O 91%; stretches P–O"}, {"frequency_cm-1": 998, "symmetry": "B1", "area_percent_of_strongest": "<1", "kinetic_energy_and_motion": "O 56%, P 43%; stretches P–O"}, {"frequency_cm-1": 1004, "symmetry": "A2", "area_percent_of_strongest": "<1", "kinetic_energy_and_motion": "O 60%, P 40%; stretches P–O"}, {"frequency_cm-1": 1007, "symmetry": "B2", "area_percent_of_strongest": 2, "kinetic_energy_and_motion": "O 57%, P 42%; stretches P–O"}, {"frequency_cm-1": 1026, "symmetry": "B2", "area_percent_of_strongest": "<1", "kinetic_energy_and_motion": "O 63%, P 36%; stretches P–O"}, {"frequency_cm-1": 1026, "symmetry": "B1", "area_percent_of_strongest": "<1", "kinetic_energy_and_motion": "O 59%, P 40%; stretches P–O"}, {"frequency_cm-1": 1027, "symmetry": "A1", "area_percent_of_strongest": "<1", "kinetic_energy_and_motion": "O 64%, P 35%; stretches P–O"}, {"frequency_cm-1": 1043, "symmetry": "A1", "area_percent_of_strongest": "<1", "kinetic_energy_and_motion": "O 61%, P 38%; stretches P–O"}, {"frequency_cm-1": 1058, "symmetry": "A2", "area_percent_of_strongest": "<1", "kinetic_energy_and_motion": "O 61%, P 38%; stretches P–O"}, {"frequency_cm-1": 1083, "symmetry": "A2", "area_percent_of_strongest": "<1", "kinetic_energy_and_motion": "O 69%, P 30%; stretches P–O"}, {"frequency_cm-1": 1092, "symmetry": "B2", "area_percent_of_strongest": "<1", "kinetic_energy_and_motion": "O 66%, P 33%; stretches P–O"}, {"frequency_cm-1": 1139, "symmetry": "B1", "area_percent_of_strongest": 1, "kinetic_energy_and_motion": "O 60%, P 40%; stretches P–O"}], "optical_modes_by_where_symmetry_allows_them": {"Raman": "22A2", "Raman and infrared": "21A1 + 22B1 + 22B2"}, "mean_electronic_permittivity": 3.84}, "ground_state": {"method": "r²SCAN", "program": "dft", "energy_above_hull_meV_per_atom": 44, "magnetic_order": "none"}, "notes_on_the_results": {"notes": ["In the vibration at 662 cm⁻¹, with the largest move of an atom taken as 0.1 Å, the first-order changes of length include −0.08 to +0.12 Å for Ti–O (1.70 to 2.03 Å long, and changing most at 1.70).", "For the three strongest lines, the sites with at least 15% of the kinetic energy are: O1 (83%) in the A1 line at 662 cm⁻¹; O1 (74%) in the B1 line at 650 cm⁻¹; O1 (71%) in the A1 line at 356 cm⁻¹. An element's sites are numbered in the structure's order."]}, "run_times": {"this_property": ["r²SCAN DFPT Γ-point phonons, permittivity and Born charges with their ground state (30 atoms, 32 k-points, further k-points of its own for the field's response): 2.9 min on 16 vCPUs (Intel Xeon).", "r²SCAN DFPT Γ-point phonons with their ground state (30 atoms, 135 k-points): 4.2 min on 16 vCPUs (Intel Xeon).", "r²SCAN DFPT Raman tensors and χ⁽²⁾ with their ground state (30 atoms, 3×3×3 k-mesh, further k-points of its own for the field's response): 1.8 min on 16 vCPUs (Intel Xeon).", "Together these used 2.4 vCPU-hours."]}}